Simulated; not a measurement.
{"formula": "CuMoO4", "space_group": "P-1", "property": "lattice thermal conductivity", "of": {"temperature_K": 600}, "method": {"name": "the phonons' Boltzmann equation with three-phonon, four-phonon and isotope scattering but none by spins, and wave-like tunnelling between branches, on forces from r²SCAN", "program": "The DFT code, phono3py 4.13 and FourPhonon 1.3, with our own scripts for the force constants"}, "notes": ["The conductivity is a mean over directions, for the perfect lattice as it is at 0 K, whether or not that survives to this temperature.", "The force constants were fitted to the forces in 70 randomly displaced supercells, with Born charges found by perturbation theory with PBEsol+U, on the crystal as relaxed in that.", "The forces are those of its antiferromagnetic order at 0 K. Heat that the spins carry is left out, and so is their scattering of phonons. In our test at 300 K, MnF₂, MnO and MnTe, and NiO and Fe₂O₃ with a U, came out at 0.7 to 1.4 times their measured conductivities, but Cr₂O₃ at 3.4 times.", "The strongest bonds set the cubic forces' share, which says little of a loosely held atom.", "The carriers' medians are weighted by the heat that each mode carries, and that of the free path needn't be the product of the other two. These medians follow whichever modes still carry the heat, so more scattering can raise them.", "The carriers' speed along a direction is only its part that way, and the figures that name no direction are of the mean.", "Branches are counted from the lowest at each wavevector.", "The phonons' mesh has 891 wavevectors, and a listed mode's share of the heat is that of all its equivalent wavevectors together. The modes nearest Γ also stand for the longer waves that the mesh misses, so their shares, and those of the lowest frequencies, depend on the mesh. The four-phonon rates are sampled at random, so the lifetime and share of a mode that is scattered mostly that way can be far off.", "Tunnelling between branches is in the conductivity, and is left out of the shares of the heat and of the medians. Tunnelling isn't calculated again for any figure in grains, with one isotope or without four-phonon scattering.", "The grains' walls are taken to scatter every phonon.", "The heat capacity and the diffusivity too are the vibrations' alone.", "Wavevectors q are in the reciprocal axes of the conventional cell.", "The remaining notes are on the crystal's structure and ground state.", "A non-collinear magnetic order, of which none was calculated, may be lower.", "r²SCAN can choose the wrong magnetic order, or give one to a crystal that really has none."], "caution": "Some of these results are doubtful; see the notes after them.", "structure": {"cell": {"a": 4.743, "b": 4.86, "c": 5.881, "alpha": 88.53, "beta": 80.57, "gamma": 86.95}, "sites": [["Cu", "2i", 0.011, 0.2476, 0.3465], ["Mo", "2i", 0.464, 0.2565, 0.8247], ["O", "2i", 0.2337, 0.9027, 0.3795], ["O", "2i", 0.2482, 0.4317, 0.6466], ["O", "2i", 0.2807, 0.9543, 0.9085], ["O", "2i", 0.2885, 0.4261, 0.1225]], "relaxed_in": "r²SCAN", "starting_structure": "a measured one from the Crystallography Open Database"}, "values": {"conductivity_W_per_m_K": 3.2, "conductivity_by_axis_W_per_m_K": {"a": 2.7, "b": 3.9, "c": 2.5}, "principal_conductivities_W_per_m_K": [1.3, 3.6, 4.6], "isotopically_pure_conductivity_W_per_m_K": 3.2, "conductivity_in_100_nm_grains_W_per_m_K": 2.7, "lattice_thermal_diffusivity_mm2_per_s": 0.93, "isochoric_heat_capacity_MJ_per_m3_K": 3.41, "heat_carriers": {"median_free_path_nm": 9.0, "median_speed_km_per_s": 3.0, "median_lifetime_ps": 2.8, "percent_of_heat_capacity_that_carries_half_the_heat": 0.93}, "heat_carriers_along_the_best_direction": {"median_speed_km_per_s": 2.5, "median_lifetime_ps": 2.7, "percent_of_heat_capacity_that_carries_half_the_heat": 0.64}, "heat_carriers_along_the_worst_direction": {"median_speed_km_per_s": 1.5, "median_lifetime_ps": 3.1, "percent_of_heat_capacity_that_carries_half_the_heat": 0.55}, "frequency_below_which_heat_is_carried_cm-1": {"50%": 70, "90%": 322}, "percent_of_heat_by_frequency_cm-1": {"0 to 100": 63, "100 to 200": 17, "200 to 300": 8, "300 to 400": 4, "400 to 500": 1, "500 to 600": 2, "over 600": 5}, "percent_of_heat_by_branch": {"1": 17, "2": 25, "3": 24, "4": 2, "5": 4, "6": 4, "7 to 36": 25}, "modes_that_carry_the_most_heat": [{"branch": 3, "at": "q = (1/11, 0, 0)", "equivalent_wavevectors": 2, "frequency_cm-1": 43, "speed_km_per_s": 7.2, "lifetime_ps": 16, "percent_of_heat": 3.7}, {"branch": 3, "at": "q = (0, 0, 1/9)", "equivalent_wavevectors": 2, "frequency_cm-1": 39, "speed_km_per_s": 6.9, "lifetime_ps": 13, "percent_of_heat": 2.9}, {"branch": 3, "at": "q = (0, 1/9, 0)", "equivalent_wavevectors": 2, "frequency_cm-1": 52, "speed_km_per_s": 7.2, "lifetime_ps": 7.0, "percent_of_heat": 2.1}, {"branch": 2, "at": "q = (1/11, 0, 0)", "equivalent_wavevectors": 2, "frequency_cm-1": 24, "speed_km_per_s": 4.2, "lifetime_ps": 25, "percent_of_heat": 2.0}, {"branch": 3, "at": "q = (0, 1/9, 1/9)", "equivalent_wavevectors": 2, "frequency_cm-1": 60, "speed_km_per_s": 6.7, "lifetime_ps": 8.9, "percent_of_heat": 1.8}, {"branch": 3, "at": "q = (1/11, 1/9, 0)", "equivalent_wavevectors": 2, "frequency_cm-1": 55, "speed_km_per_s": 6.3, "lifetime_ps": 8.1, "percent_of_heat": 1.5}, {"branch": 3, "at": "q = (1/11, 0, 1/9)", "equivalent_wavevectors": 2, "frequency_cm-1": 36, "speed_km_per_s": 6.3, "lifetime_ps": 8.3, "percent_of_heat": 1.5}, {"branch": 2, "at": "q = (0, 1/9, 0)", "equivalent_wavevectors": 2, "frequency_cm-1": 27, "speed_km_per_s": 3.6, "lifetime_ps": 18, "percent_of_heat": 1.4}], "heat_capacity_weighted_anharmonic_linewidth_percent_of_frequency": 4.8, "cubic_forces_at_classical_thermal_displacements_percent_of_harmonic": 21, "four_phonon_percent_of_heat_carrying_phonons_scattering": 22, "tunnelling_percent_of_conductivity": 19}, "ground_state": {"method": "r²SCAN", "program": "dft", "energy_above_hull_meV_per_atom": 0, "magnetic_order": "antiferromagnetic"}, "notes_on_the_results": {"notes": ["The direction of the lowest principal value lies 43° from a.", "The conductivity would be 34% higher without four-phonon scattering, and unchanged in the relaxation-time approximation.", "Our own correction for the longest sound waves, which phono3py's mesh samples poorly, gives 10% of the conductivity.", "At 600 K its phonons are strongly damped. Heat then also shifts their frequencies, which is left out, and can change the value by a third or more.", "A separate calculation of its harmonic spectrum, by frozen waves, found no imaginary mode at its own wavevectors.", "The remaining notes are on the crystal's structure and ground state.", "Without a U, the gap in r²SCAN of a compound with moments on an open d shell can be several times too narrow."], "on_the_method": {"known_error": "In our test of r²SCAN near 300 K on 7 crystals with such strongly damped phonons, it was typically a factor of 1.4 from the measured value, and mostly too low. None of those was a metal or a magnet, or held hydrogen."}}, "run_times": {"this_property": ["Drawing of randomly displaced supercells: 3 s on 4 vCPUs (Intel Xeon).", "r²SCAN single point, 74 runs (spin-polarised): from 71 s (72 atoms, 2×2×2 k-mesh) to 11 min (120 atoms, 9 k-points) on 16 vCPUs, summing to 5.2 h.", "PBEsol+U single point, 4 runs (24 atoms, spin-polarised): from 9 s (24 k-points, light settings) to 15 s (36 k-points) on 4 vCPUs (AMD EPYC), summing to 47 s.", "PBEsol+U single point (24 atoms, 160 k-points, spin-polarised): 18 s on 16 vCPUs (AMD EPYC).", "PBEsol+U search for the lowest filling of the orbitals, 2 runs (24 atoms, 12 k-points, spin-polarised, light settings): 6 to 14 s each on 4 vCPUs (AMD EPYC).", "PBEsol+U relaxation (24 atoms, 36 k-points, spin-polarised, 11 steps): 49 s on 16 vCPUs (AMD EPYC).", "PBEsol+U single point with band energies, 2 runs (24 atoms, 160 k-points, spin-polarised): 19 s (bands at 38 k-points) and 32 s (bands at 155 k-points) on 16 vCPUs (AMD EPYC).", "PBEsol+U DFPT permittivity and Born charges with their ground state (24 atoms, 60 k-points, 144-point k-mesh for the field's response in a reduced basis, spin-polarised): 8.3 min on 16 vCPUs (Intel Xeon).", "phono3py and FourPhonon, phonon Boltzmann transport with three-phonon scattering and randomly sampled four-phonon processes, after a fit of force constants to given forces (12 atoms, 891 three-phonon q-points): 9.4 min on 16 vCPUs (Intel Xeon).", "Together these used 89 vCPU-hours."]}}